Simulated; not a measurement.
{"formula": "ZnFe2AsO4", "space_group": "C2/c", "property": "a calculation that gave no result", "of": {"calculation": "magnetocrystalline anisotropy", "settings": {"functional": "r2SCAN", "self-consistent": false}}, "method": {"name": "magnetocrystalline anisotropy, for the crystal as relaxed in r²SCAN+U (U = 2.5 eV on Fe)", "program": "dft"}, "notes": ["The remaining notes are on the crystal's structure and ground state.", "r²SCAN+U can choose the wrong magnetic order, or give one to a crystal that really has none."], "caution": "The crystal's structure or ground state is in some doubt; see the notes after the results.", "structure": {"cell": {"a": 8.194, "b": 8.766, "c": 6.037, "beta": 122.92}, "sites": [["Zn", "4c", 0.25, 0.25, 0], ["Fe", "4a", 0, 0, 0], ["Fe", "4d", 0.25, 0.25, 0.5], ["As", "4b", 0, 0.5, 0], ["O", "8f", 0.0366, 0.2588, 0.0343], ["O", "8f", 0.2067, 0.0224, 0.3865]], "relaxed_in": "r²SCAN+U (U = 2.5 eV on Fe)", "starting_structure": "a calculated one from the Alexandria database"}, "ground_state": {"method": "r²SCAN+U", "program": "dft", "energy_above_hull_meV_per_atom": 389, "magnetic_order": "antiferromagnetic"}, "notes_on_the_results": {"notes": ["The anisotropy is not settled, since the spins' response to spin–orbit coupling comes out unstable. An unstable response may be the method's fault, or the calculated collinear order may be no minimum.", "The remaining notes are on the crystal's structure and ground state.", "The crystal comes out as a metal with its U, which suits insulators: a U favours moments, and an order of charges or orbitals that would open a gap can be missed."]}, "run_times": {"this_calculation": ["r²SCAN single point with force-theorem magnetic anisotropy, stopped by an error, 3 runs (16 atoms, 252 k-points, spin-polarised): 2.1 to 4.6 min each on 16 vCPUs (AMD EPYC), summing to 9.1 min."]}}